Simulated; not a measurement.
{"film": "amorphous In–Ga–Zn oxide (In:Ga:Zn = 3:2:1)", "defect": "an oxygen vacancy", "method": "Plane-wave PAW DFT in VASP 6.6.1, with the potentials In_d, Ga_d_GW, Zn, O and H, at 450 eV, in a periodic amorphous cell of about 72 metal atoms, made self-consistent at the one k-point (¼, ¼, ¼). Each run begins with a rough one in PBEsol, which in a charged cell gives a BRMIX warning, as it starts from neutral atoms. Every run is a single point at a structure that r²SCAN relaxed in our DFT code, in a cell that a learned potential had quenched. A defect's structure is a minimum from a search about one site. It needn't be the lowest there, nor its charge the stable one. The cell has one defect for about 100 O, and a uniform background cancels any charge. Its O are matched to the perfect film's by the least movement, which also names any vacant site, and a distance from the defect is from the nearest of that site and its H. r²SCAN and LAK are meta-GGAs, and HSE06 is a screened hybrid. A quadrupole coupling, as NMR sees it, is C_Q = eQV_zz/h, where V_zz is the largest principal value in size of the electric field gradient at the nucleus, with the atoms at rest and no spin. η is that tensor's asymmetry, from 0 to 1, and near 1 the sign of C_Q means little. Q is 2.85783 for ²H, −25.58 for ¹⁷O, 772 for ¹¹⁵In, 107 for ⁷¹Ga and 122 for ⁶⁷Zn, in mb (Pyykkö, Mol. Phys. 116, 1328, 2018), the last good to 8%. The cores are frozen, so their polarisation is left out. The atoms described are any H, any hydroxyl's O, the nearest metal to any H on metal and, where electrons are trapped, the nearby metal or pair of metals whose spheres gain most s electrons in r²SCAN. Beside an H, those must also match the metals that hold the electrons in our DFT code. If that leaves no O or no metal, the most changed one is added, which is that within 4 Å whose 1s level the defect moves most, up or down. In, Ga and Zn count as bonded to O within 2.65, 2.35 and 2.5 Å, and to H within 2.45, 2.2 and 2.25, and H to O within 1.3.", "film's_making": "The film is modelled by 8 cubic, periodic and stoichiometric cells of 174 atoms, with no surface and no hydrogen of their own. A learned potential cooled each from a melt, at 10 K/ps from 1,900 to 700 K, at no pressure. r²SCAN relaxed the cells to zero pressure, though a cube keeps a shear stress of about 1 GPa, and aged them: it put a vacancy (neutral, and +2) or a proton at each O, or a hydride beside each metal atom, relaxed, undid that and relaxed again, and kept any form that was over 0.04 eV lower with no O–O or metal–metal bond. A wider search can still find lower ones. A sputtered or ALD film isn't made so, and its structure may differ.", "known_errors": "Against PySCF's r²SCAN with all electrons in 11 small molecules, the gradients at In, Ga and Zn were on average 10 to 12% too small with the usual potentials, and 2 to 4% with semicore ones, which free the next s and p shells. With either they were about 4% too small at O, and 3% too large at H. In four cells of amorphous InGaZnO₄, semicore potentials raised In's by 10%, Ga's by 9% and Zn's by 4%. No value here is corrected for that. In five defects' cells with the usual potentials, a cutoff of 600 eV or four k-points moved an element's in r²SCAN by under 1% on average. No larger cell was tried, and no second code has repeated a film.", "lab_check": "Against seven measured couplings of Zn, Ga and O in crystalline oxides and hydroxides, r²SCAN's median miss was 20%, which misses our bar of 15%, LAK's 20% and HSE06's 18%. r²SCAN's were 20 to 26% too small at three Ga, 43% at the one Zn, and up to 17% too large at three O. With semicore potentials, which we tried afterwards, its median miss was 18%. We found none at In or H, or in a film.", "series": "Quadrupole couplings: oxygen vacancies in amorphous In–Ga–Zn oxide (In:Ga:Zn = 3:2:1)", "cell": {"name": "cell 2, site 113", "atoms_with_no_defect": "In36 Ga24 Zn12 O102", "side_Å": 13.08, "film's_density_g/cm³": 6.15}, "charge": "0", "metals_about_the_vacant_site_in_the_perfect_film": "In2Ga2", "atoms_within_4_Å_of_the_defect_or_described_below,_by_their_numbers_in_this_cell,_xyz_in_Å": "the vacant site: 0.00 0.00 0.00; In 19: -1.75 0.27 -0.61; Ga 48: 0.00 1.95 0.95; In 2: 1.03 -1.06 1.78; Ga 47: 2.08 0.39 -1.08; O 90: 1.76 1.59 0.39; O 114: -0.22 0.58 2.35; O 107: 1.12 -0.92 -2.09; O 165: 2.52 -0.94 0.28; O 146: 0.17 -2.67 0.49; In 14: -0.34 -2.36 -1.57; O 136: -1.15 0.92 -2.72; O 147: 1.38 1.69 -2.32; O 134: -0.85 3.17 -0.22; O 110: -2.21 -1.46 -1.97; O 98: -3.05 0.20 1.26; Ga 59: 0.57 0.28 -3.44; O 104: -0.92 -1.95 2.93; Ga 53: -1.40 -3.05 1.55; In 4: -2.13 -0.08 3.11; Ga 56: 3.13 1.56 1.60; In 27: -0.67 2.91 -2.48; O 123: 2.41 0.62 3.02; O 106: -3.61 1.04 -1.21; O 96: 0.41 3.02 2.51; O 125: -2.87 -2.70 0.61", "about_this_form": ["In r²SCAN this form's highest filled level lies 0.3 to 0.7 eV under the conduction edge. "], "nuclei": [{"nucleus": "¹⁷O of atom 90", "is": "the most changed O within 4 Å", "neighbours_(and_how_many_O_each_metal_has)": "Ga at 1.83 Å (4 O), Ga at 1.88 Å (4 O), Ga at 1.92 Å (5 O)", "from_the_defect_Å": 2.4, "in_the_perfect_film": "Ga at 1.80 Å (4 O), Ga at 1.88 Å (5 O), Ga at 1.96 Å (6 O)", "moved_from_there_Å": 0.21, "in_the_perfect_film_in_r²SCAN": {"C_Q_MHz": 4.52, "η": 0.58}, "C_Q_MHz": {"r²SCAN": 5.62, "LAK": 5.34, "HSE06": 5.79}, "η": {"r²SCAN": 0.49, "LAK": 0.5, "HSE06": 0.48}}, {"nucleus": "¹¹⁵In of atom 19", "is": "a metal with a share of the trapped electrons", "neighbours": "O at 2.10, 2.25, 2.27 and 2.29 Å; nearest metal Ga at 2.88 Å", "from_the_defect_Å": 1.88, "in_the_perfect_film": "O at 2.06, 2.09, 2.16, 2.20, 2.21 and 2.41 Å; nearest metal Ga at 3.05 Å", "moved_from_there_Å": 0.22, "s_electrons_gained_in_r²SCAN": 0.2, "in_the_perfect_film_in_r²SCAN": {"C_Q_MHz": 268, "η": 0.78}, "C_Q_MHz": {"r²SCAN": -310, "LAK": -331, "HSE06": -334}, "η": {"r²SCAN": 0.78, "LAK": 0.72, "HSE06": 0.76}}], "other_atoms_within_4_Å": {"columns": "the atom (and its neighbours), its distance from the defect in Å, C_Q in MHz in the perfect film in r²SCAN, the same here in r²SCAN, LAK and HSE06, and η here in r²SCAN", "rows": ["Ga 48 (4 O, was 5 O) 2.17 -7.3 -15.0 -14.7 -15.7 0.25", "In 2 (6 O) 2.32 211 162 163 174 0.40", "Ga 47 (5 O, was 6 O) 2.37 -6.8 -7.4 -7.4 -7.6 0.14", "O 114 (In2GaZn) 2.43 1.85 3.07 2.98 3.15 0.21", "O 107 (InGa2) 2.54 3.49 3.79 3.55 4.04 0.56", "O 165 (InGa2) 2.70 -4.62 4.83 -4.59 5.02 0.99", "O 146 (In3Ga) 2.72 2.27 1.64 1.57 1.69 0.87", "In 14 (5 O) 2.86 82 87 86 92 0.35", "O 136 (In3Ga) 3.09 2.01 2.09 2.04 2.35 0.63", "O 147 (InGa2Zn) 3.18 3.16 3.15 3.01 3.26 0.33", "O 134 (In2GaZn) 3.29 -3.70 -3.48 -3.31 -3.53 0.56", "O 110 (In3Ga) 3.30 1.93 2.00 1.87 2.14 0.83", "O 98 (In3Zn) 3.30 -2.48 -2.40 -2.26 -2.72 0.15", "Ga 59 (5 O) 3.50 17.7 16.7 16.8 17.1 0.77", "O 104 (In3Ga) 3.64 -2.69 3.18 -3.09 3.28 1.00", "Ga 53 (4 O) 3.70 23.5 23.5 23.7 24.6 0.43", "In 4 (6 O) 3.77 283 250 250 263 0.60", "Ga 56 (4 O) 3.85 18.8 -15.4 -15.3 -15.9 0.98", "In 27 (6 O) 3.88 326 -308 -307 323 0.99", "O 123 (In2GaZn, was InGaZn) 3.91 3.74 2.55 -2.40 2.69 0.97", "O 106 (In3, was In4) 3.95 2.51 3.48 3.15 3.76 0.30", "O 96 (Ga2Zn2) 3.95 2.59 2.12 2.11 2.15 0.27", "O 125 (Ga2Zn) 3.99 4.02 -4.07 -3.88 -4.22 0.90"]}, "run_times": ["r²SCAN ground state, with core levels and field gradients, in VASP, 2 runs (173 to 174 atoms): 671 to 770 s each on 16 vCPUs (AMD EPYC, Intel Xeon).", "LAK ground state, with core levels and field gradients, in VASP (173 atoms): 813 s on 16 vCPUs (AMD EPYC).", "HSE06 ground state, with core levels and field gradients, in VASP (173 atoms): 4,365 s on 16 vCPUs (AMD EPYC)."]}